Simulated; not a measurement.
{"formula": "SrCa4Pt2", "space_group": "P2_1/m", "property": "Bader charges", "method": {"name": "r²SCAN, with Bader's analysis of the density", "program": "our DFT code", "known_error": "In our tests on over 100 crystals, our DFT code's and VASP's mean charges of an element differed by 0.01 e in the median, and by about 0.3 e at most, in perchlorates, where our DFT code's match a calculation with all the electrons."}, "notes": ["Sites are numbered by element in the order of the structure's list, and are given only where an element's atoms differ by 0.05 e or more.", "A Bader charge is not an oxidation state: in a salt it's usually smaller, and in an alloy it also counts how the atoms share the space.", "Our own script averages the atoms' charges, and gives any maximum of the density on a bond between two like atoms of a non-metal or metalloid to those atoms.", "Electrons between the atoms, as in an electride, count as an atom's unless the density has a maximum there.", "The values leave out spin–orbit coupling."], "values": {"mean_charges_e": {"Sr": 1.16, "Ca": 1.09, "Pt": -2.76}, "charges_of_unlike_sites_e": {"Ca1": 0.9, "Ca2": 1.08, "Ca3": 1.19, "Pt1": -2.66, "Pt2": -2.87}, "mean_basin_volumes_Å3": {"Sr": 25.9, "Ca": 20.2, "Pt": 52.4}}, "structure": {"cell": {"a": 7.923, "b": 6.613, "c": 8.83, "beta": 113.91}, "sites": [["Sr", "2e", 0.0069, 0.25, 0.3324], ["Ca", "2e", 0.3265, 0.25, 0.7746], ["Ca", "2e", 0.6319, 0.25, 0.4833], ["Ca", "4f", 0.2486, 0, 0.0743], ["Pt", "2e", 0.5915, 0.25, 0.1317], ["Pt", "2e", 0.9737, 0.25, 0.7953]], "relaxed_in": "r²SCAN", "starting_structure": "a calculated one from the Alexandria database"}, "ground_state": {"method": "r²SCAN", "program": "our DFT code", "energy_above_hull_meV_per_atom": 64, "magnetic_order": "none"}, "run_times": {"this_property": ["Our DFT code, r²SCAN single point with Bader charges (14 atoms, 216 k-points): 16 s on 16 vCPUs (AMD EPYC)."]}}